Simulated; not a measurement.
{"formula": "Na3Li(SO4)2·6H2O", "space_group": "R3c", "property": "relaxed structure and ground state", "method": {"name": "AM05", "program": "VASP 6.6.1", "in_general": "The crystal is relaxed with density functional theory in VASP, a plane-wave PAW code, using AM05, a GGA functional, with spin. DFT starts from a learned potential's guess (PET-MAD or PET-OMat) where that lies near the starting structure, and from the starting structure too where the guess goes far. A few collinear magnetic orders are tried wherever a moment survives, and the relaxation keeps the starting symmetry unless such an order lowers it. All this is at 0 K, for perfectly ordered crystals, without zero-point energy, spin–orbit coupling, a Hubbard U or long-range dispersion forces. VASP gives the energies, forces and stresses, and our own optimiser moves the atoms and the cell, with the stress corrected for the finite cutoff."}, "values": {"volume_Å3_per_atom": 9.96, "density_g_per_cm3": 1.96, "band_gap_eV": 5.36, "least_direct_gap_eV": 5.36, "magnetic_order": "none"}, "structure": {"cell": {"a": 8.499, "c": 30.57}, "sites": [["Na", "18b", 0.0247, 0.2644, 0], ["Li", "6a", 0, 0, 0.2582], ["H", "18b", -0.0057, 0.3142, 0.8752], ["H", "18b", 0.0375, 0.4341, 0.4564], ["H", "18b", 0.1062, 0.3366, 0.424], ["H", "18b", 0.15, 0.4596, 0.2391], ["S", "6a", 0, 0, 0.1465], ["S", "6a", 0, 0, 0.4001], ["O", "6a", 0, 0, 0.1943], ["O", "6a", 0, 0, 0.4485], ["O", "18b", 0.0698, 0.189, 0.3832], ["O", "18b", 0.1172, 0.4314, 0.2078], ["O", "18b", 0.1472, 0.4287, 0.4479], ["O", "18b", 0.193, 0.4845, 0.2959]], "relaxed_in": "AM05", "starting_structure": "a calculated one from the Open Quantum Materials Database", "before_relaxation": {"space_group": "R3c", "cell": {"a": 8.251, "c": 29.656}, "sites": [["Na", "18b", 0.03, 0.2608, 0], ["Li", "6a", 0, 0, 0.2619], ["H", "18b", 0.0055, 0.3261, 0.8746], ["H", "18b", 0.0327, 0.4371, 0.4593], ["H", "18b", 0.0995, 0.3383, 0.4242], ["H", "18b", 0.1503, 0.4543, 0.2407], ["S", "6a", 0, 0, 0.1489], ["S", "6a", 0, 0, 0.3978], ["O", "6a", 0, 0, 0.198], ["O", "6a", 0, 0, 0.4479], ["O", "18b", 0.0655, 0.1936, 0.3806], ["O", "18b", 0.121, 0.4247, 0.2082], ["O", "18b", 0.1422, 0.4257, 0.4503], ["O", "18b", 0.1828, 0.4827, 0.2978]]}}, "notes_on_the_results": {"notes": ["Relaxed Na₃Li(SO₄)₂·6H₂O: space group R3c, 64 atoms in the primitive cell, 9.96 Å³ per atom, 1.96 g/cm³", "Neighbours: Na has 6 O at 2.38 to 2.66 Å [NaO₆ octahedron, uneven bonds, angles 77 to 105°]. Li has 4 O (1 at 1.95 and 3 at 1.97 Å) [LiO₄ tetrahedron]. H1, H2 and H4 have 1 O at 0.99 Å, and face 1 O at 1.76 to 1.86 Å (O–H···O 165 to 174°). H3 has 1 O at 1.00 Å, and faces 1 O at 1.68 Å (O–H···O 171°). S1 and S2 have 4 O at 1.46 to 1.50 Å. O1 has 1 S at 1.46 Å and 1 Li at 1.95 Å. O2 has 1 S at 1.48 Å and 3 Na at 2.66 Å. O3 and O6 have 1 S at 1.50 Å and 1 Na at 2.42 to 2.59 Å. O4 has 2 H at 0.99 Å (104° apart) and 2 Na at 2.38 and 2.42 Å (Na–O–Na 102°). O5 has 2 H at 0.99 and 1.00 Å (105° apart), 1 Li at 1.97 Å and 1 Na at 2.49 Å. The shortest Na–Na distance is 3.72 Å and Na–Li 3.86 Å.", "Elemental S couldn't be calculated in AM05, so there is no formation energy.", "Elemental O couldn't be calculated in AM05, so there is no formation energy.", "Magnetism: no moments survive from a start with parallel spins.", "Band gap (AM05): 5.36 eV, direct, at Γ."]}, "run_times": {"this_calculation": ["The learned potential PET-MAD, first guess at the structure, which DFT may not use (64 atoms): 16 s on 4 vCPUs (Intel Xeon).", "VASP, AM05 single point, 2 runs (64 atoms): 2.2 min (16 k-points, spin-polarised, light settings) and 3.5 min (36 k-points) on 32 vCPUs.", "The learned potential PET-OMat, finite-difference Hessian to precondition DFT's relaxation (64 atoms): 19 s on 4 vCPUs (Intel Xeon).", "VASP, AM05 relaxation (64 atoms, 16 k-points, 7 steps): 23 min on 32 vCPUs (AMD EPYC).", "VASP, AM05 single point with band energies (64 atoms, 16 k-points, bands at 36 k-points): 6.6 min on 32 vCPUs (AMD EPYC).", "Together these used 19 vCPU-hours."]}}